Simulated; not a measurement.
{"formula": "BaSr7MnTi7O24", "space_group": "R3m", "property": "orbital make-up of the electronic states", "method": {"name": "r²SCAN+U (U = 1.7 eV on Mn and 1.4 eV on Ti), with Löwdin's projections of the states", "program": "our DFT code", "known_error": "In our tests on eleven compounds of Cr to Ni, VASP's U, which acts on other orbitals than our DFT code's, gave the d states 1 to 9 points more of the valence edge, in one made the lowest empty state another band's, and moved the d states' centre up by up to 0.4 eV and the anion's p down by up to 0.6 in the five where those were compared, while another choice of orbitals often changes a share by 10 to 60% of itself."}, "notes": ["Our DFT code projects the states on free atoms' orbitals, made orthogonal by Löwdin's method, and our own script averages over energy, so counts and shares are approximate.", "A shell's centre is the mean energy of the middle 80% of its filled states, over all its element's atoms, and its marks are the means around their 10% and 90% points. Its count includes its share of the bonds, so a formally empty shell has one too.", "What a shell has below the lowest energy that is counted, as in the 2s bands of N, O and F, is left out, so its count can be short.", "Energies are from the valence-band top, and states are counted down to −12 eV, or −17 for Ba 5p. A shell may have gaps between its marks, so its centre is a mean and needn't be a level. Weight in a distant band can pull a mark far out, and the centre too.", "The U lowers the filled states of the shell that it acts on and raises the empty ones, so these figures depend on its size.", "The shares of the highest filled and the lowest empty state are means over any states that are degenerate with them. Those within 0.3 eV can differ, since a flatter band nearby can outweigh that state.", "The rest of the states lies in shells that aren't named, such as most elements' outer s, or in no orbital, as between the atoms. Most metals' empty p shells aren't projected on, so their neighbours' counts and shares take in part of that weight.", "The empty d shells of Ba and Sr are projected on for the shares, and not for the counts.", "The d shells of Ba and Sr are wide enough to take in part of the neighbours' states, so their weight in the filled states can be too high.", "These states are calculated without spin–orbit coupling, which would split Ba 5p.", "The remaining notes are on the crystal's structure and ground state.", "In our tests on oxides, the gap in r²SCAN with a U missed measured ones by 0.5 eV on average, and was about as often too wide as too narrow.", "r²SCAN+U can choose the wrong magnetic order, or give one to a crystal that really has none."], "values": {"filled_shells": {"Ba 5p": {"electrons_per_atom": 5.9, "centre_eV": -10.14, "lower_mark_eV": -10.2, "upper_mark_eV": -7.8}, "Mn 3d": {"electrons_per_atom": 4.8, "centre_eV": -4.12, "lower_mark_eV": -5.1, "upper_mark_eV": -1.2}, "Ti 3d": {"electrons_per_atom": 1.9, "centre_eV": -3.36, "lower_mark_eV": -4.4, "upper_mark_eV": -1.7}, "O 2p": {"electrons_per_atom": 5.1, "centre_eV": -2.28, "lower_mark_eV": -4.2, "upper_mark_eV": -0.6}}, "shares_within_0.3_eV_of_the_valence_band_top_percent": {"O 2p": 97, "Sr 4d": 1, "the rest": 1}, "shares_within_0.3_eV_of_the_conduction_band_bottom_percent": {"Mn 3d": 49, "O 2p": 30, "Ti 3d": 12, "the rest": 8}, "shares_of_the_highest_filled_state_percent": {"O 2p": 99, "the rest": 1}, "shares_of_the_lowest_empty_state_percent": {"Mn 3d": 51, "O 2p": 23, "Ti 3d": 16, "the rest": 9}}, "structure": {"cell": {"a": 11.054, "c": 13.536}, "sites": [["Ba", "3a", 0, 0, -0.0001], ["Sr", "3a", 0, 0, 0.4972], ["Sr", "9b", 0.1657, 0.8343, 0.3312], ["Sr", "9b", 0.168, 0.832, 0.8323], ["Mn", "3a", 0, 0, 0.2493], ["Ti", "3a", 0, 0, 0.7475], ["Ti", "9b", 0.1659, 0.8341, 0.5815], ["Ti", "9b", 0.168, 0.832, 0.0818], ["O", "9b", 0.0831, 0.9169, 0.6643], ["O", "9b", 0.083, 0.917, 0.1693], ["O", "9b", 0.2488, 0.7512, 0.4966], ["O", "9b", 0.2517, 0.7483, 0.9982], ["O", "18c", 0.0004, 0.2534, 0.9988], ["O", "18c", 0.0847, 0.4176, 0.1651]], "relaxed_in": "r²SCAN+U (U = 1.7 eV on Mn and 1.4 eV on Ti)", "starting_structure": "a calculated one from the Materials Project"}, "ground_state": {"method": "r²SCAN+U", "program": "our DFT code", "energy_above_hull_meV_per_atom": 9, "magnetic_order": "antiferromagnetic"}, "notes_on_the_results": {"notes": ["The highest energy at which Ba 5p holds most of the states is −10.07 eV, and the next band begins 4.85 eV above that."]}, "run_times": {"this_property": ["Our DFT code, r²SCAN+U single point with density of states, 2 runs (80 atoms, 3×3×3 k-mesh, 6×6×6 k-mesh for the density of states, spin-polarised): 16 to 20 min each on 16 vCPUs (AMD EPYC).", "Of these, the runs added for the analysis of the shells (methods run: r²SCAN+U) used 5.2 vCPU-hours.", "Of these, the runs added for the analysis of the band edges (methods run: r²SCAN+U) used 4.4 vCPU-hours.", "A calculation may also rest on runs that weren't added for it."]}}